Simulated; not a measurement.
{"formula": "InNbO4", "space_group": "P2/c", "property": "relaxed structure and ground state", "method": {"name": "rVV10", "program": "VASP 6.6.1", "in_general": "The crystal is relaxed with density functional theory in VASP, a plane-wave PAW code, using rVV10, a nonlocal van der Waals functional, with spin. DFT starts from a learned potential's guess (PET-MAD or PET-OMat) where that lies near the starting structure, and from the starting structure too where the guess goes far. A few collinear magnetic orders are tried wherever a moment survives, and the relaxation keeps the starting symmetry unless such an order lowers it. All this is at 0 K, for perfectly ordered crystals, without zero-point energy, spin–orbit coupling or a Hubbard U. VASP gives the energies, forces and stresses, and our own optimiser moves the atoms and the cell, with the stress corrected for the finite cutoff."}, "values": {"volume_Å3_per_atom": 12.57, "density_g_per_cm3": 5.98, "formation_energy_eV_per_atom": -2.431, "band_gap_eV": 3.06, "least_direct_gap_eV": 3.21, "magnetic_order": "none"}, "structure": {"cell": {"a": 4.905, "b": 5.886, "c": 5.226, "beta": 91.01}, "sites": [["In", "2e", 0, 0.1817, 0.25], ["Nb", "2f", 0.5, 0.6776, 0.25], ["O", "4g", 0.2417, 0.1187, 0.599], ["O", "4g", 0.285, 0.3981, 0.0612]], "relaxed_in": "rVV10", "starting_structure": "a measured one from the Crystallography Open Database", "before_relaxation": {"space_group": "P2/c", "cell": {"a": 4.835, "b": 5.771, "c": 5.144, "beta": 91.13}, "sites": [["In", "2e", 0, 0.1825, 0.25], ["Nb", "2f", 0.5, 0.6779, 0.25], ["O", "4g", 0.24, 0.118, 0.599], ["O", "4g", 0.283, 0.398, 0.062]]}}, "measured": ["Measured at an unlisted temperature: a = 4.835 Å, b = 5.771 Å, c = 5.144 Å and β = 91.13° (Brixner and Chen, Materials Research Bulletin 15, 607, 1980; COD 1524100). The relaxed volume is 5.1% larger. In the measured cell, the relaxed fractional coordinates put every atom within 0.02 Å of its measured place."], "notes_on_the_results": {"notes": ["Relaxed InNbO₄: space group P2/c, 12 atoms in the primitive cell, 12.57 Å³ per atom, 5.98 g/cm³", "Neighbours: In has 6 O (2 at 2.14, 2 at 2.19 and 2 at 2.28 Å) [InO₆ octahedron, angles 78 to 107°]. Nb has 6 O (2 at 1.91, 2 at 2.00 and 2 at 2.18 Å) [NbO₆ octahedron, uneven bonds, angles 74 to 102°]. O1 has 1 Nb at 1.91 Å and 2 In at 2.19 and 2.28 Å. O2 has 2 Nb at 2.00 and 2.18 Å and 1 In at 2.14 Å. The shortest Nb–Nb distance is 3.35 Å, In–In 3.38 Å and In–Nb 3.65 Å.", "Formation energy: −2.431 eV per atom, from fcc In (space group Fm-3m, not its usual form), bcc Nb (space group Im-3m) and O₂ molecules.", "Magnetism: no moments survive from a start with parallel spins.", "Band gap (rVV10): 3.06 eV, indirect, from a point near k = (0.32, 0, −0.25) to a point near k = (0.15, 0, 0.47). The least direct gap is 3.21 eV, at the zone-boundary point k = (0, 0.5, 0). Here k is in the reciprocal axes of the conventional cell."]}, "run_times": {"this_calculation": ["VASP, rVV10 single point, 2 runs (12 atoms): 1.7 min (36 k-points, spin-polarised, light settings) and 2.3 min (150 k-points) on 16 vCPUs (AMD EPYC).", "The learned potential PET-OMat, finite-difference Hessian to precondition DFT's relaxation (12 atoms): 10 s on 4 vCPUs (AMD EPYC).", "VASP, rVV10 relaxation (12 atoms, 36 k-points, 3 steps): 2.6 min on 16 vCPUs (AMD EPYC).", "VASP, rVV10 single point with band energies (12 atoms, 60 k-points, bands at 262 k-points): 5.6 min on 16 vCPUs (Intel Xeon).", "Together these used 3.3 vCPU-hours."]}}